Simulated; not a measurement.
{"formula": "AuCl3", "space_group": "P2_1/c", "property": "relaxed structure and ground state", "method": {"name": "LAK", "program": "VASP 6.6.1", "in_general": "The crystal is relaxed with density functional theory in VASP, a plane-wave PAW code, using LAK, a meta-GGA functional, with spin. DFT starts from a learned potential's guess (PET-MAD or PET-OMat) where that lies near the starting structure, and from the starting structure too where the guess goes far. A few collinear magnetic orders are tried wherever a moment survives, and the relaxation keeps the starting symmetry unless such an order lowers it. All this is at 0 K, for perfectly ordered crystals, without zero-point energy, spin–orbit coupling, a Hubbard U or long-range dispersion forces. VASP gives the energies, forces and stresses, and our own optimiser moves the atoms and the cell, with the stress corrected for the finite cutoff."}, "values": {"volume_Å3_per_atom": 26.94, "density_g_per_cm3": 4.67, "formation_energy_eV_per_atom": -0.516, "band_gap_eV": 1.38, "least_direct_gap_eV": 1.47, "magnetic_order": "none"}, "structure": {"cell": {"a": 6.491, "b": 11.024, "c": 6.635, "beta": 114.82}, "sites": [["Au", "4e", 0.0443, 0.0885, 0.236], ["Cl", "4e", 0.1897, 0.6585, 0.111], ["Cl", "4e", 0.2679, 0.0065, 0.0607], ["Cl", "4e", 0.3508, 0.1747, 0.5135]], "relaxed_in": "LAK", "starting_structure": "a measured one from the Crystallography Open Database", "before_relaxation": {"space_group": "P2_1/c", "cell": {"a": 6.57, "b": 11.04, "c": 6.44, "beta": 113.3}, "sites": [["Au", "4e", 0.0415, 0.0868, 0.2337], ["Cl", "4e", 0.18, 0.662, 0.105], ["Cl", "4e", 0.258, 0.003, 0.059], ["Cl", "4e", 0.335, 0.169, 0.509]]}}, "measured": ["Measured at an unlisted temperature: a = 6.570 Å, b = 11.040 Å, c = 6.440 Å and β = 113.30° (Clark et al., Acta Crystallographica, 1958; COD 2310075). The relaxed volume is 0.4% larger. In the measured cell, the relaxed fractional coordinates put every atom within 0.12 Å of its measured place."], "notes_on_the_results": {"notes": ["Relaxed AuCl₃: space group P2_1/c, 16 atoms in the primitive cell, 26.94 Å³ per atom, 4.67 g/cm³", "Neighbours: Au has 4 Cl (1 at 2.28, 1 at 2.29 and 2 at 2.39 Å) [AuCl₄ square, angles 85 to 93°]. Cl1 has 1 Au at 2.29 Å. Cl2 has 2 Au at 2.39 Å (95° apart). Cl3 has 1 Au at 2.28 Å. The shortest Au–Au distance is 3.53 Å.", "The strongest bonds, judged by their lengths, form separate Au₂Cl₆ groups, and the shortest contact between those is Cl–Cl at 3.42 Å.", "DFT ends in this structure both from the starting structure and from a learned potential's guess.", "Formation energy: −0.516 eV per atom, from fcc Au (space group Fm-3m) and Cl₂ molecules.", "Magnetism: no moments survive from a start with parallel spins.", "Band gap (LAK): 1.38 eV, indirect, from the zone-boundary point k = (0.5, 0, 0) to a point near k = (0.57, 0, −0.41). The least direct gap is 1.47 eV, at the zone-boundary point k = (0.5, 0, 0). Here k is in the reciprocal axes of the conventional cell."]}, "run_times": {"this_calculation": ["VASP, LAK single point, 2 runs (16 atoms, 12 k-points, spin-polarised, light settings): 6.9 to 7.0 min each on 4 vCPUs (AMD EPYC).", "The learned potential PET-OMat, finite-difference Hessian to precondition DFT's relaxation, 3 runs (16 atoms): 11 to 12 s each on 4 vCPUs (AMD EPYC), summing to 35 s.", "VASP, LAK relaxation, 3 runs (16 atoms): from 6.2 min (8 k-points, 5 steps) to 12 min (12 k-points, 10 steps) on 16 vCPUs, summing to 27 min.", "VASP, LAK single point with band energies (16 atoms, 24 k-points, bands at 149 k-points): 17 min on 16 vCPUs (Intel Xeon).", "Together these used 13 vCPU-hours."]}}